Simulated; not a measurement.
{"material": "amorphous HfAl₂O₅", "defect": "interstitial Na", "method": "These results are calculated by density functional theory, in the hybrid HSE06 unless a key names another functional. The film is modelled by 6 periodic cells, with no surface, which were chosen from 8 for a low energy and a wide gap. First the learned potential PET-MAD-S 1.6 quenched them from the melt at about 70 K/ps, with springs to keep hot anions from pairing. r²SCAN then aged each by keeping whichever of over 100 local disturbances lowered it, and r²SCAN+rVV10 relaxed it to zero stress. Plain r²SCAN then relaxed its atoms once more. Each site is a random hollow of a cell. The film only relaxes about the defect, and isn't melted or annealed with it, so an impurity that was there during growth may be bonded otherwise. The search can move the defect by a bond or more, and to another place at each charge. Our plane-wave PAW DFT code relaxed each charge at fixed volume and spin, first in r²SCAN (500 eV) from distorted starts and from the neighbouring charges' structures, and then in HSE06 (450 eV) from the best of those, at the k-point (¼, ¼, ¼), with Γ too for the band edges. Spin–orbit coupling and zero-point motion are left out. Charged cells have Kumagai and Oba's correction, and vertical levels that of Gake et al., both in our own code, with the film's dielectric constants from perturbation theory in r²SCAN, at Γ in one to three of its cells.", "known_error": "In our tests, mostly on vacancies, H and main-group guests in oxides and nitrides, a site's thermodynamic level in HSE06 moved by 0.05 eV in VASP at the same structures (root mean square), by 0.2 in a cell four times as large, and by 0.2 with 60% more starts, which moved a mean of six sites by 0.1. Most hardly moved, and a few by 1 eV or more. Those starts moved HSE06's vertical levels by 0.4 eV, and formation energies in both HSE06 and r²SCAN by 0.2, apart from two sites in Si₃N₄. Where we compared them, HSE06's gaps of such cells lay from about 1.5 eV under measured ones (SiO₂ and AlN) to about 1 over (Nb₂O₅), so whether a level near an edge is in a real film's gap isn't settled.", "check_against_measurements": "In HSE06, eleven vertical levels in amorphous oxides were 0.9 eV from measured absorption, photoemission and detrapping energies (root mean square), which misses our bar of 0.6, though an absorption also has the attraction that these leave out. The error in a change was 1.2 eV, against 2.1 for predicting none. HSE06's thermodynamic levels in two silicate glasses failed against redox potentials in melts: under 80% of pairs were in order, and changes were worse than predicting none. A melt compensates each charge and these cells don't, and the errors follow the defect's charge, by about 1 eV for each unit.", "definitions": "A level is the Fermi level at which two relaxed charges are equal in energy, whatever barrier lies between them. A vertical level keeps the atoms of its first charge, and has no attraction between electron and hole. Each method's edges are its own highest filled and lowest empty levels of the same cell with nothing added. They can be tail states, and they and the film's own traps can lie on the miscoordinated atoms that a fast quench leaves. U is the level at which a charge gains an electron less that at which it loses one. It is given only at sites where every carrier is on or beside the defect, and the spin on the Na changes in both steps with no bond between anions made or broken, so its mean needn't be the difference of the mean levels. A carrier counts as spread if under about half of it lies in a sphere of 15 atoms' volume. So small a cell can't hold a shallow, hydrogen-like state. A state with no unpaired electron is spin-restricted. Each method has its own state of each charge, which is the lowest that it found, except that one with a spread carrier has to be 0.7 eV lower to count, and one with a carrier trapped elsewhere 0.5 eV. Charges that weren't tried can be lower, as the film itself can trap further carriers. A bond is any contact within 0.45 Å of the covalent radii's sum that no third atom bridges at over 80°. Formation energies have the Fermi level at the method's own valence edge, and exchange atoms with bcc Na. They leave out what the glass itself gained, where undoing the defect shows a gain. If the Na held all the change, its formal valence would be the charge.", "charges_tried": ["+1", "0"], "sites": 6, "levels": [{"charges": "+1/0", "above_valence_edge_in_hse06_ev": {"mean": 5.15, "standard_deviation": 0.37, "sites": 6}, "below_conduction_edge_in_hse06_ev": {"mean": 0.58, "standard_deviation": 0.26, "sites": 6}, "above_valence_edge_by_site_in_hse06_ev": [5.15, 5.59, 5.4, 4.68, 5.35, 4.76], "above_valence_edge_where_all_carriers_are_on_or_beside_the_defect_in_hse06_ev": {"mean": 5.45, "standard_deviation": 0.13, "sites": 3}, "above_valence_edge_in_r2scan_ev": {"mean": 4.29, "standard_deviation": 0.36, "sites": 6}, "notes_on_hse06": ["At 3 of the 6 sites a carrier lies mainly on the film's atoms beyond the defect's first neighbours at charge 0, in a trap that the film has anyway or that the defect made.", "At 2 of the 6 sites the spin changes on the atoms beside the Na, and hardly on the Na itself."]}], "vertical_levels": [{"from_charge": "0", "to_charge": "+1", "above_valence_edge_in_hse06_ev": {"mean": 3.43, "standard_deviation": 0.2, "sites": 3}, "below_conduction_edge_in_hse06_ev": {"mean": 2.36, "standard_deviation": 0.28, "sites": 3}, "above_valence_edge_by_site_in_hse06_ev": [null, 3.24, 3.63, null, 3.41, null], "notes_on_hse06": ["At 3 of the 6 sites there is no value, as a carrier lay away from the defect, the orbital nearest the gap wasn't the defect's, the changed state wasn't found on it, or a calculation failed. The mean leaves such sites out."]}], "states_in_hse06": [{"charge": "+1", "sites_where_it_is_the_lowest_of_the_charges_tried_somewhere_in_the_gap": 6, "sites_by_unpaired_electrons": {"0": 6}, "bonds_of_the_added_Na": {"O": {"mean_number": 6.5, "mean_length_angstrom": 2.41}}, "formation_energy_in_r2scan_ev": {"mean": -3.08, "standard_deviation": 1.14, "sites": 6}}, {"charge": "0", "sites_by_where_its_carriers_lie": {"some trapped elsewhere in the film": 3, "on or beside the defect": 3}, "sites_where_it_is_the_lowest_of_the_charges_tried_somewhere_in_the_gap": 6, "sites_by_unpaired_electrons": {"1": 6}, "sites_by_element_with_most_spin": {"Hf": 4, "Al": 2}, "the_guests_spin_and_bonds_are_of": "the 3 of these sites with no carrier elsewhere", "spin_on_the_added_Na_where_the_state_has_unpaired_electrons": {"mean": 0.12, "standard_deviation": 0.05, "sites": 3}, "bonds_of_the_added_Na": {"O": {"mean_number": 4.7, "mean_length_angstrom": 2.32}, "Al": {"mean_number": 1.0, "mean_length_angstrom": 3.08}}, "formation_energy_in_r2scan_ev": {"mean": 1.2, "standard_deviation": 1.13, "sites": 6}}], "film": {"cells": 6, "atoms_in_a_cell": {"Al": 28, "Hf": 14, "O": 70}, "atoms_of_all_its_cells_by_number_of_bonds_in_r2scan": {"Al": {"4": 67, "5": 84, "6": 17}, "Hf": {"5": 4, "6": 35, "7": 39, "8": 6}, "O": {"2": 12, "3": 315, "4": 93}}, "density_in_r2scan_rvv10_g_per_cm3": 5.79, "static_dielectric_constant_in_r2scan": 13.41, "electronic_dielectric_constant_in_r2scan": 3.41, "gap_in_hse06_ev": 5.73, "gap_in_r2scan_ev": 4.59, "cells_found_to_trap_one_hole_stably_with_nothing_added_in_hse06": "6 of 6", "level_of_that_hole_above_valence_edge_in_hse06_ev": {"mean": 0.83, "standard_deviation": 0.22, "sites": 6}, "cells_found_to_trap_one_electron_stably_with_nothing_added_in_hse06": "6 of 6", "level_of_that_electron_above_valence_edge_in_hse06_ev": {"mean": 5.22, "standard_deviation": 0.3, "sites": 6}}, "run_times": ["a batch of r²SCAN relaxations in our DFT code, 55 runs (112 to 113 atoms): 14 to 1,276 s each on 16 vCPUs (AMD EPYC).", "a batch of r²SCAN single points in our DFT code, 6 runs (112 atoms): 10 to 14 s each on 16 vCPUs (AMD EPYC).", "a batch of HSE06 relaxations in our DFT code, 26 runs (112 to 113 atoms): 94 to 2,061 s each on 16 vCPUs (AMD EPYC).", "a batch of HSE06 single points in our DFT code, 9 runs (112 to 113 atoms): 27 to 112 s each on 16 vCPUs (AMD EPYC)."]}